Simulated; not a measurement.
{"formula": "Ca4Bi6O13", "space_group": "Amm2", "property": "electric field gradients and quadrupole couplings", "method": {"name": "r²SCAN", "program": "dft", "known_error": "In our tests on 74 crystals, 83 quadrupole couplings of various elements lay typically 10% from the measured ones, and within 25% four times in five, though small ones can be far off."}, "notes": ["The gradients are for atoms at rest. Vzz is the tensor's principal value of largest size. A coupling is the size of eQVzz/h, for the isotope's tabulated quadrupole moment Q (Stone, IAEA, INDC(NDS)-0833, 2021, and for Bi arXiv:2503.19488). A site's number counts its element's sites in the structure's order. The gradients are calculated with harder PAW data than usual, which can change the gradients at elements other than Bi by about a tenth.", "Spin–orbit coupling is left out, which can move the gradients at and beside Bi. In our tests it moved some heavy elements' by next to nothing, and Bi's in Bi₂Se₃ by over half.", "The remaining notes are on the crystal's structure and ground state.", "With spin–orbit coupling a gap in r²SCAN is usually too narrow, so it needn't be nearer the real one than the gap without."], "structure": {"cell": {"a": 7.229, "b": 17.473, "c": 5.935}, "sites": [["Ca", "8f", 0.2469, 0.2147, 0], ["Bi", "4c", 0.2723, 0, 0.0707], ["Bi", "4d", 0, 0.1118, 0.5495], ["Bi", "4e", 0.5, 0.1136, 0.558], ["O", "2a", 0, 0, 0.168], ["O", "4d", 0, 0.217, 0.7156], ["O", "4e", 0.5, 0.2203, 0.706], ["O", "8f", 0.2433, 0.1536, 0.3559], ["O", "8f", 0.267, 0.0895, 0.8401]], "relaxed_in": "r²SCAN", "starting_structure": "a calculated one from the Materials Project"}, "values": {"sites": {"Ca": {"Vzz_1e21_V_per_m2": 1.85, "asymmetry": 0.15, "isotope": "43Ca", "quadrupole_coupling_size_MHz": 1.82, "highest_NQR_line_MHz": 0.389}, "Bi1": {"Vzz_1e21_V_per_m2": -44.8, "asymmetry": 0.11, "Vzz_axis": "at 68° to its shortest bond (to O)", "isotope": "209Bi", "quadrupole_coupling_size_MHz": 457, "highest_NQR_line_MHz": 76.0}, "Bi2": {"Vzz_1e21_V_per_m2": -66.1, "asymmetry": 0.31, "Vzz_axis": "at 21° to its shortest bond (to O)", "isotope": "209Bi", "quadrupole_coupling_size_MHz": 675, "highest_NQR_line_MHz": 112}, "Bi3": {"Vzz_1e21_V_per_m2": -79.3, "asymmetry": 0.26, "Vzz_axis": "towards a neighbouring O", "isotope": "209Bi", "quadrupole_coupling_size_MHz": 809, "highest_NQR_line_MHz": 134}, "O1": {"Vzz_1e21_V_per_m2": 10.7, "asymmetry": 0.33, "isotope": "17O", "quadrupole_coupling_size_MHz": 6.61, "highest_NQR_line_MHz": 1.94}, "O2": {"Vzz_1e21_V_per_m2": 6.51, "asymmetry": 0.08, "isotope": "17O", "quadrupole_coupling_size_MHz": 4.03, "highest_NQR_line_MHz": 1.21}, "O3": {"Vzz_1e21_V_per_m2": 8.2, "asymmetry": 0.01, "isotope": "17O", "quadrupole_coupling_size_MHz": 5.08, "highest_NQR_line_MHz": 1.52}, "O4": {"Vzz_1e21_V_per_m2": 5.31, "asymmetry": 0.65, "isotope": "17O", "quadrupole_coupling_size_MHz": 3.29, "highest_NQR_line_MHz": 0.921}, "O5": {"Vzz_1e21_V_per_m2": 7.01, "asymmetry": 0.51, "isotope": "17O", "quadrupole_coupling_size_MHz": 4.34, "highest_NQR_line_MHz": 1.25}}}, "ground_state": {"method": "r²SCAN", "program": "dft", "energy_above_hull_meV_per_atom": 4, "magnetic_order": "none"}, "notes_on_the_results": {"notes": ["By Löwdin's projections, Bi1's p orbital along the axis of Vzz holds 0.79 electrons, and the two across it 0.57 each on average; Bi2's p orbital along the axis of Vzz holds 0.71 electrons, and the two across it 0.54 each on average; Bi3's p orbital along the axis of Vzz holds 0.74 electrons, and the two across it 0.55 each on average. These counts move charge from anions to cations, so they compare only between sites with like neighbours, and to about 0.03 electron. They can explain a change of tens of percent in a gradient, but no smaller one.", "The remaining notes are on the crystal's structure and ground state.", "The crystal's relaxation began in space group Pm with 23 atoms in the primitive cell, and ended within 0.03 Å of the higher symmetry of space group Amm2.", "Without spin–orbit coupling, a wide gap in r²SCAN of an oxide of Bi is typically within about 10% of the measured edge of absorption."]}, "run_times": {"this_property": ["r²SCAN single point with electric field gradients (23 atoms, 120 k-points, 800 eV cutoff): 50 s on 16 vCPUs (AMD EPYC).", "r²SCAN single point (23 atoms, 120 k-points): 17 s on 16 vCPUs (AMD EPYC).", "Together these used 18 vCPU-minutes."]}}